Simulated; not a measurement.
{"property": "hyperfine couplings of a paramagnetic defect, as ESR and ENDOR would see them", "host": "hafnon, HfSiO₄", "formula": "HfSiO4", "defect": "La on a site of Hf next to an interstitial H", "symbol": "La_Hf–H_i", "charge": -1, "spin_S": "1/2", "method": "Every coupling is calculated by DFT, and not measured, in the plane-wave PAW program VASP 6.6.1 (a patched build), with the tensors as in Szász, Hornos, Marsman and Gali (Phys. Rev. B 88, 075202). Each is under its method's name: the screened hybrid HSE06; DD-PBE0, an unscreened hybrid with a share of 1/ε∞ = 0.269 of exact exchange (with ε∞ from r²SCAN in our DFT code); the meta-GGA r²SCAN; or the GGA PBEsol. With less exact exchange a trapped carrier tends to spread further. The cell has 180 sites, on r²SCAN's lattice from our DFT code, with the Γ point alone, a cutoff of 400 eV and the PAW files H, Hf_sv, La_GW, O and Si_GW. The starting structure and the spin came from an earlier search over sites, shapes and spins, in r²SCAN and HSE06 in our DFT code. HSE06 relaxed it at that spin, aiming at forces under 0.05 eV/Å. Each method was then made self-consistent at that one structure and spin, from HSE06's orbitals. The contact term includes VASP's perturbative term for the core's polarisation at O, which VASP finds with a GGA's potential in every method. It leaves out the frozen core's polarisation at Hf, La and Si. No quadrupole coupling is given for La and Hf, as the field gradient there depends too much on the PAW file or on spin–orbit coupling. The calculation is scalar-relativistic, with no spin–orbit coupling, and so has no g shift and no orbital term. It has no vibrations either. Nuclear spins, moments and abundances are from EasySpin's table, after Stone (IAEA INDC(NDS)-0658 and 0650).", "lab_check": "For nuclei other than transition-metal guests' own, the method passed its check against 73 measured couplings of 45 centres: HSE06's median error in a coupling's size was 7%, with 65 within 30%. DD-PBE0's was 7%, r²SCAN's 10% and PBEsol's 19%. HSE06's median error in 16 measured quadrupole couplings' sizes was 8%, and 58 of 71 centres had the point group of their source's model. Signs weren't checked, and many of the measured values were read from abstracts or from others' tables. Another 8 measured centres have no finished calculation.", "known_error": "In tests in HSE06 on a few centres, the largest coupling of the atom with the most spin changed by up to 7% in a cell twice as large (5 centres, in SiC, AlN, Si₃N₄ and HfO₂), by up to 3% with a higher cutoff and finer grids (9 centres), and by under 1% when relaxed further (10). In the first two of those tests, weaker couplings changed by up to 11% and 6%. All of those were at the Γ point. For five more centres in smaller cells of InGaZnO₄, In₂O₃ and ZnO, three of them at a mean-value point, the higher cutoff and finer grids changed none by over 4%. In narrower gaps the spin reaches further, and the errors are larger: for Se⁺ in Si, in PBEsol, 512 sites on a mesh changed the nearest Si's coupling by about 20%, and a weaker one by over a factor of two. Each PAW file was tested on a few small radicals or free ions, against all-electron X2C in PySCF in the same functional, with the coupling's operator by our own code. Each isotope below has VASP's error in a for the worst test with s-like spin, and for the worst with pure p or d spin, whose a comes from polarisation alone, where there was such a test. Those errors are percentages of the all-electron HSE06 value, and a positive one lies on the side away from zero. With p or d spin, much of r²SCAN's and PBEsol's difference from HSE06 in a is this error in the core's treatment, so b and the atoms' spins compare the functionals more fairly. The field gradients weren't tested in that way. Quadrupole couplings of B, Zn, Ga, Ge and In may be somewhat off. Searching 61 defects again, with three times the random moves, found a lower state at 7 of their 183 stable charges (4%).", "definitions": "Couplings are for H = S·A·I, with the state's whole spin S, and include the sign of the isotope's magnetic moment. The isotropic part a is the contact term. The axial part b is half of the dipolar principal value of largest size, so an axial tensor has a + 2b along its axis and a − b across it. At g = 2, 28.0 MHz splits a line by 1 mT. Vzz is the electric field gradient's principal value of largest size, and η is |Vxx − Vyy|/|Vzz|. In the methods other than HSE06, b and Vzz are from the principal values whose axes lie nearest to HSE06's. An atom's spin is the net spin, in electrons, of all the space that is nearer to it than to any other atom, so a vacancy's is shared among its neighbours. The parts by angular momentum are those within its PAW sphere, which misses much of a diffuse orbital and can take in some of a neighbour's. Places are in Å from the defect's middle. They and the axes are in the Cartesian frame of the primitive cell below. A small v is a vacancy.", "notes": ["In the search this charge was never the lowest, at any Fermi level in the gap, so it would be seen only out of equilibrium, as after light or irradiation."], "structure_in_HSE06": {"in_words": "One H lies between the sites, with 2 Si at 1.87 to 2.05 Å and 4 O at 1.91 to 2.14 Å. One La lies on an 8-fold site of Hf, with 8 O at 2.31 to 2.50 Å and 1 H at 2.62 Å. Those two atoms are 2.62 Å apart.", "atoms_as_element_x_y_z_spin": ["H 0.23 -0.76 1.04 0.60", "La -0.23 0.76 -1.04 0.00", "Si -0.23 0.77 2.01 0.00", "O 1.10 0.95 1.07 0.15", "O -0.26 -1.56 -0.73 0.07", "Si -0.24 -2.66 0.45 0.00", "O 0.99 -2.64 1.53 0.06", "O -0.22 -0.44 3.11 0.04", "O -2.51 0.76 -1.41 0.00", "O 2.05 0.77 -1.40 0.00", "O -0.24 3.05 -0.69 0.00", "O -1.54 0.82 1.05 0.04", "O -0.23 2.05 -3.13 0.00", "O -0.23 -0.53 -3.14 0.00", "O -1.44 -2.57 1.54 0.01"]}, "spin_on_all_atoms_by_element": {"HSE06": {"H": 0.6, "Hf": 0.02, "La": 0.0, "O": 0.38, "Si": 0.0}, "DD-PBE0": {"H": 0.6, "Hf": 0.02, "La": 0.0, "O": 0.38, "Si": 0.0}, "r²SCAN": {"H": 0.59, "Hf": 0.02, "La": 0.0, "O": 0.4, "Si": 0.0}, "PBEsol": {"H": 0.54, "Hf": 0.03, "La": 0.0, "O": 0.42, "Si": 0.01}}, "isotopes": {"¹H": {"I": "1/2", "γ/2π_MHz/T": 42.577, "natural_abundance_percent": 99.9885, "tests_on_radicals": {"with s-like spin": {"all_electron_a_in_HSE06_MHz": 1440, "VASP's_error_percent": {"HSE06": 0, "r²SCAN": 1, "PBEsol": 0}}}}, "¹³⁹La": {"I": "7/2", "γ/2π_MHz/T": 6.061, "Q_barn": 0.2, "natural_abundance_percent": 99.91, "tests_on_radicals": {"with pure d spin": "none", "with s-like spin": {"all_electron_a_in_HSE06_MHz": 2920, "VASP's_error_percent": {"HSE06": -8, "r²SCAN": -11, "PBEsol": -17}}, "VASP's_error_in_b_in_HSE06_percent": -2}}, "¹⁷O": {"I": "5/2", "γ/2π_MHz/T": -5.774, "Q_barn": -0.0256, "natural_abundance_percent": 0.038, "tests_on_radicals": {"with s-like spin": {"all_electron_a_in_HSE06_MHz": -275, "VASP's_error_percent": {"HSE06": 3, "r²SCAN": 15, "PBEsol": 6}}, "with pure p spin": {"all_electron_a_in_HSE06_MHz": -58.8, "VASP's_error_percent": {"HSE06": 5, "r²SCAN": 69, "PBEsol": 19}}, "VASP's_error_in_b_in_HSE06_percent": 2}}, "²⁹Si": {"I": "1/2", "γ/2π_MHz/T": -8.465, "natural_abundance_percent": 4.6832, "tests_on_radicals": {"with s-like spin": {"all_electron_a_in_HSE06_MHz": -416, "VASP's_error_percent": {"HSE06": 1, "r²SCAN": -5, "PBEsol": 2}}, "with pure p spin": {"all_electron_a_in_HSE06_MHz": -145, "VASP's_error_percent": {"HSE06": 3, "r²SCAN": -15, "PBEsol": 8}}, "VASP's_error_in_b_in_HSE06_percent": -1}}, "¹⁷⁷Hf": {"I": "7/2", "γ/2π_MHz/T": 1.728, "Q_barn": 3.37, "natural_abundance_percent": 18.6, "tests_on_radicals": {"with pure d spin": "none", "with s-like spin": {"all_electron_a_in_HSE06_MHz": 511, "VASP's_error_percent": {"HSE06": 10, "r²SCAN": 10, "PBEsol": 12}}, "VASP's_error_in_b_in_HSE06_percent": -7}}}, "about_the_shells": "No symmetry was imposed on the runs. The approximate point group has those of the crystal's operations that keep the nearby atoms within 0.07 Å (0.2 Å in a flexible network, if its bonds match), and the main spins and their couplings within 15%, in HSE06 or on a mesh if one was run. Spins and tensors are averaged over it, since the supercell and its k-point often have less symmetry than the defect. Where they split like nuclei by more than that, the group found is too low. A shell is the nuclei of one element that lie about as far from the defect's middle and whose principal values match within about 5% of the largest, by symmetry or by chance. Its values are their mean, and its place, neighbours and axis are those of one of them. Only the defect's own atoms, those with the most spin and the most strongly coupled are given, and none that lies nearly as close to the defect's image in the next cell. The values are for one frozen structure, whose spin can be gathered on fewer atoms than ESR finds. A real centre that hops or tunnels between like distortions shows their average, and one on another of the host's sites may differ.", "approximate_point_group": "C1", "shells": [{"nucleus": "¹H", "count": 1, "role": "the defect's own and the one with the most spin in HSE06", "place_Å": "0.23 -0.76 1.04", "neighbours": "2 Si at 1.87 to 2.05 Å, 4 O at 1.91 to 2.14 Å and 1 La at 2.62 Å", "spin_on_each_atom": {"HSE06": 0.602, "DD-PBE0": 0.605, "r²SCAN": 0.587, "PBEsol": 0.543}, "spin_in_its_sphere_in_HSE06": {"s": 0.321, "p": 0.001}, "isotropic_a_MHz": {"HSE06": 1227, "DD-PBE0": 1236, "r²SCAN": 1238, "PBEsol": 1070}, "axial_b_MHz": {"HSE06": 4.19, "DD-PBE0": 4.21, "r²SCAN": 4.34, "PBEsol": 3.97}, "principal_values_in_HSE06_MHz": [1236, 1224, 1222], "axis_of_b_in_HSE06": "-0.60 0.69 0.40"}, {"nucleus": "¹³⁹La", "count": 1, "role": "the defect's own", "place_Å": "-0.23 0.76 -1.04", "from_the_nearest_atom_with_the_most_spin_Å": 2.62, "neighbours": "8 O at 2.31 to 2.50 Å and 1 H at 2.62 Å", "spin_on_each_atom": {"HSE06": -0.003, "DD-PBE0": -0.003, "r²SCAN": -0.003, "PBEsol": 0.0}, "spin_in_its_sphere_in_HSE06": {"p": -0.001, "d": -0.002}, "isotropic_a_MHz": {"HSE06": -19.3, "DD-PBE0": -19.6, "r²SCAN": -21.1, "PBEsol": -15.5}, "axial_b_MHz": {"HSE06": -0.46, "DD-PBE0": -0.46, "r²SCAN": -0.46, "PBEsol": -0.46}, "principal_values_in_HSE06_MHz": [-20.2, -19.3, -18.5]}, {"nucleus": "¹⁷O", "count": 1, "place_Å": "1.10 0.95 1.07", "from_the_nearest_atom_with_the_most_spin_Å": 1.91, "neighbours": "1 Si at 1.63 Å, 1 Hf at 2.11 Å and 1 La at 2.50 Å", "spin_on_each_atom": {"HSE06": 0.151, "DD-PBE0": 0.151, "r²SCAN": 0.157, "PBEsol": 0.155}, "spin_in_its_sphere_in_HSE06": {"s": 0.008, "p": 0.13}, "isotropic_a_MHz": {"HSE06": -57.9, "DD-PBE0": -58.7, "r²SCAN": -64.1, "PBEsol": -49.1}, "core's_part_of_a_in_HSE06_MHz": 22.2, "axial_b_MHz": {"HSE06": -27.0, "DD-PBE0": -27.0, "r²SCAN": -27.9, "PBEsol": -26.1}, "principal_values_in_HSE06_MHz": [-112, -31.3, -30.6], "axis_of_b_in_HSE06": "0.36 0.93 0.09", "quadrupole_coupling_eQVzz/h_MHz": {"HSE06": -3.55, "DD-PBE0": -3.56, "r²SCAN": -3.35, "PBEsol": -3.13}, "η_in_HSE06": 0.46}, {"nucleus": "¹⁷O", "count": 1, "place_Å": "-0.26 -1.56 -0.73", "from_the_nearest_atom_with_the_most_spin_Å": 2.0, "neighbours": "1 Si at 1.61 Å, 1 Hf at 2.11 Å and 1 La at 2.34 Å", "spin_on_each_atom": {"HSE06": 0.068, "DD-PBE0": 0.068, "r²SCAN": 0.07, "PBEsol": 0.073}, "spin_in_its_sphere_in_HSE06": {"s": 0.006, "p": 0.056}, "isotropic_a_MHz": {"HSE06": -54.0, "DD-PBE0": -54.4, "r²SCAN": -57.6, "PBEsol": -51.3}, "core's_part_of_a_in_HSE06_MHz": 8.9, "axial_b_MHz": {"HSE06": -12.0, "DD-PBE0": -12.0, "r²SCAN": -12.3, "PBEsol": -12.1}, "principal_values_in_HSE06_MHz": [-78.1, -42.2, -41.8], "axis_of_b_in_HSE06": "0.25 0.48 0.84", "quadrupole_coupling_eQVzz/h_MHz": {"HSE06": -3.15, "DD-PBE0": -3.16, "r²SCAN": -3.01, "PBEsol": -2.86}, "η_in_HSE06": 0.19}, {"nucleus": "¹⁷O", "count": 1, "place_Å": "0.99 -2.64 1.53", "from_the_nearest_atom_with_the_most_spin_Å": 2.09, "neighbours": "1 Si at 1.64 Å and 2 Hf at 2.12 to 2.27 Å", "spin_on_each_atom": {"HSE06": 0.057, "DD-PBE0": 0.057, "r²SCAN": 0.059, "PBEsol": 0.062}, "spin_in_its_sphere_in_HSE06": {"s": 0.004, "p": 0.049}, "isotropic_a_MHz": {"HSE06": -28.4, "DD-PBE0": -28.7, "r²SCAN": -31.2, "PBEsol": -25.7}, "core's_part_of_a_in_HSE06_MHz": 8.27, "axial_b_MHz": {"HSE06": -10.6, "DD-PBE0": -10.5, "r²SCAN": -10.9, "PBEsol": -10.6}, "principal_values_in_HSE06_MHz": [-49.5, -18.0, -17.7], "axis_of_b_in_HSE06": "-0.28 0.94 -0.18", "quadrupole_coupling_eQVzz/h_MHz": {"HSE06": -2.77, "DD-PBE0": -2.79, "r²SCAN": -2.6, "PBEsol": -2.45}, "η_in_HSE06": 0.7}, {"nucleus": "¹⁷O", "count": 1, "place_Å": "-0.22 -0.44 3.11", "from_the_nearest_atom_with_the_most_spin_Å": 2.14, "neighbours": "1 Si at 1.64 Å and 2 Hf at 2.12 to 2.20 Å", "spin_on_each_atom": {"HSE06": 0.044, "DD-PBE0": 0.044, "r²SCAN": 0.045, "PBEsol": 0.047}, "spin_in_its_sphere_in_HSE06": {"s": 0.003, "p": 0.037}, "isotropic_a_MHz": {"HSE06": -26.3, "DD-PBE0": -26.5, "r²SCAN": -28.0, "PBEsol": -24.5}, "core's_part_of_a_in_HSE06_MHz": 6.07, "axial_b_MHz": {"HSE06": -8.16, "DD-PBE0": -8.18, "r²SCAN": -8.37, "PBEsol": -8.02}, "principal_values_in_HSE06_MHz": [-42.6, -18.1, -18.1], "axis_of_b_in_HSE06": "-0.17 0.18 0.97", "quadrupole_coupling_eQVzz/h_MHz": {"HSE06": 2.84, "DD-PBE0": 2.83, "r²SCAN": 2.61, "PBEsol": 2.59}, "η_in_HSE06": 0.83}, {"nucleus": "²⁹Si", "count": 1, "place_Å": "-0.23 0.77 2.01", "from_the_nearest_atom_with_the_most_spin_Å": 1.87, "neighbours": "4 O at 1.62 to 1.64 Å", "spin_on_each_atom": {"HSE06": 0.0, "DD-PBE0": 0.0, "r²SCAN": -0.002, "PBEsol": 0.005}, "spin_in_its_sphere_in_HSE06": {"s": -0.003, "p": -0.004, "d": 0.005}, "isotropic_a_MHz": {"HSE06": 29.6, "DD-PBE0": 30.2, "r²SCAN": 28.7, "PBEsol": 19.4}, "axial_b_MHz": {"HSE06": -1.48, "DD-PBE0": -1.48, "r²SCAN": -1.32, "PBEsol": -1.91}, "principal_values_in_HSE06_MHz": [31.2, 30.9, 26.6], "axis_of_b_in_HSE06": "0.04 0.76 0.65"}, {"nucleus": "¹⁷⁷Hf", "count": 1, "place_Å": "-0.23 -2.56 -2.58", "from_the_nearest_atom_with_the_most_spin_Å": 4.07, "neighbours": "8 O at 2.10 to 2.40 Å", "spin_on_each_atom": {"HSE06": 0.01, "DD-PBE0": 0.01, "r²SCAN": 0.011, "PBEsol": 0.013}, "spin_in_its_sphere_in_HSE06": {"s": 0.001, "p": 0.001, "d": 0.01}, "isotropic_a_MHz": {"HSE06": 20.0, "DD-PBE0": 20.0, "r²SCAN": 20.6, "PBEsol": 22.6}, "axial_b_MHz": {"HSE06": 1.62, "DD-PBE0": 1.61, "r²SCAN": 1.57, "PBEsol": 1.86}, "principal_values_in_HSE06_MHz": [23.2, 18.4, 18.4], "axis_of_b_in_HSE06": "-0.05 0.49 0.87"}], "agreement_between_methods": {"about": "Each is against HSE06. The overlap is 1 − Σ|s − s′|/Σ(|s| + |s′|) over all atoms, and is 1 where their spins are the same. The counts and the mean are over the shells above that have a principal value of 5 MHz or more in HSE06, and the mean is of the changes' sizes, in the principal value whose axis lies nearest to that of HSE06's largest. DD-PBE0 has nearly HSE06's share of exact exchange in this host, so their agreement is little test.", "DD-PBE0": {"overlap_of_the_atoms'_spins": 1.0, "shells_with_the_same_sign_of_a": "8 of 8", "same_strongest_shell": true, "mean_change_in_the_largest_principal_value_percent": 1}, "r²SCAN": {"overlap_of_the_atoms'_spins": 0.98, "shells_with_the_same_sign_of_a": "8 of 8", "same_strongest_shell": true, "mean_change_in_the_largest_principal_value_percent": 5}, "PBEsol": {"overlap_of_the_atoms'_spins": 0.94, "shells_with_the_same_sign_of_a": "8 of 8", "same_strongest_shell": true, "mean_change_in_the_largest_principal_value_percent": 12}}, "host_crystal": {"space_group": "I4_1/amd", "primitive_cell_Å": ["3.2906 3.2906 2.9854", "-3.2906 -3.2906 2.9854", "3.2906 -3.2906 -2.9854"], "supercell_matrix": [[3, 1, 1], [-1, 0, 2], [-2, -3, -2]], "nearest_image_Å": 13.7}, "run_times": ["a rough start in PBEsol or PBEsol+U, an HSE06 relaxation, and the couplings in HSE06 and then in the three other methods, in VASP (181 atoms): 16,261 s on 16 vCPUs (Intel Xeon)."]}